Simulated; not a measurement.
{"formula": "Mg2Sn", "space_group": "Fm-3m", "property": "the elastic constants, and the bulk, shear and Young's moduli", "method": {"name": "small strains, starting from the crystal as relaxed in BLYP", "program": "our DFT code", "run_in": "BLYP", "as_run": ["Our DFT code strained the relaxed crystal, in BLYP."], "in_general": "The cell is strained slightly along each independent direction, its atoms are relaxed, and the elastic constants are read from the stresses, in the ground state's own method and magnetic order. The moduli are Hill's means for a dense polycrystal at 0 K. They say how a perfect crystal gives at first, and nothing of when it yields or breaks. Our DFT code, VASP or ABINIT gives the forces and stresses, and our own scripts fit the constants to them. Outside our DFT code they also relax the atoms, and they correct VASP's stress for its cutoff."}, "notes": ["Our DFT code strained the relaxed crystal, in BLYP."], "values": {"bulk_modulus_in_GPa": 36, "shear_modulus_in_GPa": 27, "Young's_modulus_in_GPa": 65}, "structure": {"cell": {"a": 6.883}, "sites": [["Mg", "8c", 0.25, 0.25, 0.25], ["Sn", "4a", 0, 0, 0]], "relaxed_in": "BLYP", "starting_structure": "a measured one from the Crystallography Open Database"}, "notes_on_the_results": {"notes": ["Elastic constants in GPa (atoms relaxed under strains of about 2%): C₁₁ = 66.7, C₁₂ = 21.0, C₄₄ = 30.1.", "A polycrystal, by Hill's mean: bulk modulus 36.3 GPa, shear modulus 26.9 GPa, Young's modulus 64.8 GPa, Poisson's ratio 0.20."]}, "run_times": {"this_calculation": ["Our DFT code, BLYP relaxation in a fixed cell for the elastic constants, 2 runs (3 atoms, 15×15×15 k-mesh): 6 s (3 steps) and 7 s (2 steps) on 16 vCPUs (AMD EPYC)."]}}